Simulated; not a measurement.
{"formula": "CaLaIrO6", "space_group": "P-31c", "property": "band gap", "method": {"name": "HSE06, without phonons or spin–orbit coupling", "program": "dft", "known_error": "In our one test on a magnet of a 4d or 5d metal HSE06's gap was about 2 eV wider than the measured one, and in 44 magnetic insulators of 3d metals it missed by 0.7 eV on average."}, "notes": ["The least direct gap is taken within one spin.", "HSE06 with spin–orbit coupling isn't set up here for magnets.", "Spin–orbit coupling, which is left out, may change this gap.", "An atomic sphere holds only a third to three quarters of a 4d or 5d ion's spin.", "The remaining notes are on the crystal's structure and ground state.", "Without a U, r²SCAN can turn an insulating oxide or halide with moments into a metal.", "The magnetic orders were compared without spin–orbit coupling, which is strong on Ir, and can change which is lowest.", "r²SCAN can give a metal moments that are too large, or that the real one lacks, and can choose the wrong order."], "caution": "Some of these results are doubtful; see the notes after them.", "structure": {"cell": {"a": 5.559, "c": 9.825}, "sites": [["Ca", "2c", "1/3", "2/3", 0.25], ["La", "2b", 0, 0, 0], ["Ir", "2d", "2/3", "1/3", 0.25], ["O", "12i", 0.0548, 0.3855, 0.6396]], "relaxed_in": "r²SCAN", "starting_structure": "a calculated one from the Alexandria database"}, "values": {"band_gap_eV": 0.33, "gap_type": "indirect", "valence_top_at": "M", "conduction_bottom_at": "Γ", "least_direct_gap_eV": 0.37, "least_direct_gap_at": "Γ", "band_gap_with_spin_orbit_eV": null, "sizes_of_the_largest_moments_within_atomic_spheres_μB": {"Ir": 0.8, "O": 0.12}}, "ground_state": {"method": "r²SCAN", "program": "dft", "energy_above_hull_meV_per_atom": 109, "band_gap_eV": 0.0, "band_gap_with_spin_orbit_eV": 0.0, "magnetic_order": "ferromagnetic"}, "notes_on_the_results": {"notes": ["Both edges belong to the majority spin.", "HSE06 can hold up moments and open a false gap in a compound of a 4d or 5d metal that is really a metal, as many ruthenates and molybdates are.", "The remaining notes are on the crystal's structure and ground state.", "The Ir ions lie on a symmetry axis and, by a rough count from the net moment, may have their d level partly filled. Uniform strains that split it led to no clearly lower state, but no run started from a Jahn–Teller distortion that alternates from ion to ion. So r²SCAN could have missed a gap that needs such a distortion, or an order of the orbitals or charges."]}, "run_times": {"this_property": ["HSE06 single point with band energies, 2 runs (18 atoms, 75 k-points, spin-polarised): 80 s (bands at 3 k-points) and 92 s (bands at 8 k-points) on 16 vCPUs (AMD EPYC).", "PBEsol+U single point, 6 runs (18 atoms, 12 k-points, spin-polarised): 10 to 14 s each on 4 vCPUs (AMD EPYC), summing to 71 s.", "PBEsol+U search for the lowest filling of the orbitals (18 atoms, 12 k-points, spin-polarised, light settings): 3.1 min on 4 vCPUs (AMD EPYC).", "HSE06 single point with band energies (18 atoms, 75 k-points, bands at 8 k-points, spin-polarised): 4.1 min on 32 vCPUs (AMD EPYC).", "Together these used 3.3 vCPU-hours."]}}